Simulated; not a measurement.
{"formula": "ScPtSi3", "space_group": "Cmmm", "property": "optical response and colour of a metal", "method": {"name": "r²SCAN", "program": "dft", "known_error": "In our tests on 21 metals, its reflectance near 633 nm missed the measured one by 4 percentage points in the median, but by 19 to 28 in copper, TiN and AuAl₂, and in an earlier test by 38 in VN."}, "notes": ["The spectrum is that of independent particles, without local fields or spin–orbit coupling. The free electrons' damping isn't calculated, but taken as 0.1 eV. The transitions between bands are smeared by 0.1 eV, and their lifetimes, which would smooth peaks and dips, are left out.", "A reflectance is a flat surface's at normal incidence, and the colour is that of its mirror reflection in daylight. They and ε are means over polarisations. The film is free-standing and has that mean ε, and the sunlight is AM1.5G. The sphere is far smaller than the wavelength, and a value for a range is a mean over photon energy. The dip is the lowest clear local minimum from 390 to 750 nm, and its place is only rough.", "The lowest plasmon is taken as the first energy at which ε₁ rises through zero with an ε₂ under 2, or under 5 if that zero is sharp. The strongest peak of energy loss can lie far higher. Over 8 eV ε₁ often grazes zero, so the plasmon can be many eV wide, and another zero could have counted. Its energy hasn't been tested against measurement."], "values": {"unscreened_plasma_energy_of_free_electrons_eV": 4.12, "least_unscreened_plasma_energy_over_polarisations_eV": 2.46, "polarisation_of_plasmon_and_onset": "along a", "lowest_plasmon_eV": 18.27, "interband_onset_eV": null, "reflectance_percent": {"450 nm": 50, "550 nm": 47, "633 nm": 51, "650 nm": 51}, "permittivity_at_633_nm": {"ε1": 4.1, "ε2": 19}, "dip_in_reflectance": {"wavelength_nm": 540, "reflectance_percent": 47}, "interband_ε2": {"0.5 eV": 48, "0.75 eV": 33, "1 eV": 27, "1.25 eV": 21, "1.5 eV": 16, "2 eV": 18, "3 eV": 19, "5 eV": 10}, "colour_CIELAB": {"L*": 75, "a*": 4, "b*": -2, "C*": 4}, "sunlight_absorbed_by_an_opaque_piece_percent": 46, "daylight_through_a_10_nm_film_percent": 27, "width_of_hyperbolic_range_eV": 0.0, "absorption_of_a_small_sphere_in_water_um2_per_um3": {"400 to 700 nm": 12, "700 to 1350 nm": 5.7}, "mean_interband_ε2_from_800_to_2500_nm": 28}, "structure": {"cell": {"a": 4.004, "b": 21.344, "c": 3.955}, "sites": [["Sc", "4i", 0, 0.1734, 0], ["Pt", "4j", 0, 0.3858, 0.5], ["Si", "4i", 0, 0.4458, 0], ["Si", "4j", 0, 0.0546, 0.5], ["Si", "4j", 0, 0.2775, 0.5]], "relaxed_in": "r²SCAN", "starting_structure": "a guess, made by putting other elements into another crystal's structure, and relaxing or resizing it with learned potentials"}, "ground_state": {"method": "r²SCAN", "program": "dft", "energy_above_hull_meV_per_atom": 91, "magnetic_order": "none"}, "notes_on_the_results": {"notes": ["The free electrons' plasma energy is 4.12 eV (4.8 along a, 2.5 along b and 4.7 along c). The plasmon is given for light polarised along a, where the crystal conducts best. That polarisation's ε₁ first rises through zero at 1.63 eV, but with an ε₂ of 20 that is too damped to count as a plasmon. The lowest zero that is sharp, or has little loss, is the plasmon at 18.27 eV.", "Up to 8 eV, the mean ε₂ of the transitions between bands has a local peak of 19 at 2.8 eV. For light polarised along a, the ε₂ of the transitions between bands is already over 1 at 0.3 eV, the lowest energy that is looked at, so no onset is given. A clear window, in which it stays under 1 just above the plasmon, is looked for only where the plasmon lies under 5 eV.", "At 633 nm, by axis, ε is −2.6 + 21i along a, 14 + 18i along b and 1.2 + 16i along c. Depending on the polarisation, it reflects 57% along a, 47% along b and 49% along c, a contrast of 10 points.", "The absorption of a small sphere of it in water has no strong, clear peak between 0.5 and 5 eV, but rises to 51 μm² per μm³ by 5 eV. The sphere's plasmon needs ε₁ near −3.5 and a small ε₂.", "From 3.01 eV to 4.26 eV, ε₁ is negative for one polarisation and positive for another, and that is the widest of several such stretches. But to count as hyperbolic it has to be larger in size than ε₂ in both, and no such range is 0.05 eV wide. Within that stretch it comes nearest at 3.14 eV, where ε is −2.2 + 18i along a, 2.6 + 21i along b and −0.82 + 15i along c."]}, "run_times": {"this_property": ["r²SCAN single point with independent-particle optics (10 atoms, 336 k-points, 84-point k-mesh for the optics, 113 bands, k·p interpolation between the k-points): 65 s on 4 vCPUs (AMD EPYC)."]}}